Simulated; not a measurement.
{"formula": "Y7Ni2Se2", "space_group": "Imm2", "property": "magnetic ground state among collinear orders", "method": {"name": "r²SCAN", "program": "dft", "known_error": "On metals with no moment on V to Ni or in an f shell in our tests, it told rightly whether a magnet has a net moment or is an antiferromagnet in 4 of 7, gave moments to 7 of 18 that have no magnetic order, and made weak magnets' moments several times too large. Its competing phases and elements may have used any of our builds. Put on one zero, their energies agreed within 0.13 meV per atom in nine of ten, but about one magnetic run in fifty ended in another state."}, "notes": ["The moments are spins alone, and a site's is that within a sphere whose radius is about 0.4 of its atom's shortest bond.", "A label such as Y1 counts that element's sites, in the structure's order.", "The polarisation is averaged over about 0.1 eV."], "caution": "Some of these results are doubtful; see the notes after them.", "structure": {"cell": {"a": 3.803, "b": 15.174, "c": 9.437}, "sites": [["Y", "2a", 0, 0, 0], ["Y", "4d", 0, 0.1231, 0.4051], ["Y", "4d", 0, 0.313, 0.6065], ["Y", "4d", 0, 0.3622, 0.2558], ["Ni", "4d", 0, 0.2412, 0.9117], ["Se", "2a", 0, 0, 0.6533], ["Se", "2b", 0, 0.5, 0.7508]], "relaxed_in": "r²SCAN", "starting_structure": "a calculated one from the Open Quantum Materials Database"}, "values": {"magnetic_order": "ferromagnetic", "kind_of_order_is_decided_in_this_method": false, "net_moment_μB_per_formula_unit": 1.24, "magnetisation_T": 0.053, "site_moments_μB": {"Y1": 0.09, "Y2": 0.07, "Y3": 0.07, "Ni": 0.05}, "spin_polarisation_at_fermi_level_percent": 29, "list_of_orders": [{"order": "parallel spins", "energy_meV_per_magnetic_atom": 0}, {"order": "no moments", "energy_meV_per_magnetic_atom": 5.1}]}, "ground_state": {"method": "r²SCAN", "program": "dft", "energy_above_hull_meV_per_atom": 29}, "notes_on_the_results": {"notes": ["By their coarse meshes of k-points, the list's energies can be several meV off.", "The magnetic order is undecided, since the lowest states are too close to rank with confidence. One of them has no moments, and the values are for another. The pairs that Se bridges at over 140° are Y–Se–Y at 5.92 Å (141°). DFT often gives a metal weak moments that the real one lacks, so this one's may not be real.", "No state is clearly lower than this one, of those found from eight collinear starts. The list's distances and energies, per magnetic atom, are from rougher runs with fewer k-points, on the structure relaxed from parallel spins. With the two compared states relaxed and with the full k-points, the best other state lies 3.6 meV per magnetic atom higher. One rougher run, whose opposed spins are slight within the atomic spheres, ended 1.3 meV per magnetic atom above parallel spins, and isn't counted among the other states. The atoms that count as magnetic here are 5/7 of the Y and all of the Ni."]}}